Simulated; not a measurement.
{"formula": "Tl2SrCaCl6", "space_group": "R3", "property": "effective masses", "method": {"name": "r²SCAN+rVV10 without spin–orbit coupling or phonons, as the bare bands' conductivity masses, averaged over each edge's carriers at 300 K", "program": "The DFT code and BoltzTraP2 26.3.1"}, "notes": ["A carrier's mass is the harmonic mean over directions.", "The distance to the next band is the least at one k-point, among the states within 0.1 eV of the edge.", "Spin–orbit coupling on its heavy atoms can change the masses markedly.", "Coordinates of k are in the reciprocal axes of the conventional cell.", "The remaining notes are on the crystal's structure and ground state.", "Without spin–orbit coupling, the gap in r²SCAN+rVV10 of a halide of Tl or Pb is typically about 10% too narrow.", "With spin–orbit coupling a gap in r²SCAN+rVV10 is usually too narrow, so it needn't be nearer the real one than the gap without."], "caution": "Some of these results are doubtful; see the notes after them.", "values": {"electron_mass_mₑ": 0.97, "electron_masses_by_direction_mₑ": {"in the ab plane": 1.2, "along c": 0.7}, "electron_density_of_states_mass_mₑ": 2.1, "effective_density_of_conduction_states_at_300_K_per_cm3": 7.4e+19, "conduction_bottom_at": "zone-boundary point k = (0, 0.5, 1)", "distance_to_the_next_conduction_band_eV": 0.06, "hole_mass_mₑ": 4.6, "hole_masses_by_direction_mₑ": {"in the ab plane": 5.9, "along c": 3.2}, "hole_density_of_states_mass_mₑ": 6.0, "effective_density_of_valence_states_at_300_K_per_cm3": 3.7e+20, "valence_top_at": "zone-boundary point k = (0, 0, 1.5)", "distance_to_the_next_valence_band_eV": 0.02}, "structure": {"cell": {"a": 7.643, "c": 18.361}, "sites": [["Tl", "3a", 0, 0, 0], ["Tl", "3a", 0, 0, 0.5001], ["Sr", "3a", 0, 0, 0.2279], ["Ca", "3a", 0, 0, 0.7265], ["Cl", "9b", 0.0798, 0.3388, 0.7995], ["Cl", "9b", 0.0874, 0.7266, 0.3017]], "relaxed_in": "r²SCAN+rVV10", "starting_structure": "a calculated one from the Alexandria database"}, "ground_state": {"method": "r²SCAN+rVV10", "program": "dft", "energy_above_hull_meV_per_atom": 47, "magnetic_order": "none"}, "notes_on_the_results": {"on_the_method": {"known_error": "We have no test on bands as narrow as its holes', whose masses depend strongly on the functional, and whose real carriers often hop as small polarons."}}, "run_times": {"this_property": ["r²SCAN+rVV10 single point with band energies (10 atoms, 3×3×3 k-mesh, bands at 40 k-points): 13 s on 4 vCPUs (Intel Xeon).", "r²SCAN+rVV10 single point with band energies, 4 runs (10 atoms, 3×3×3 k-mesh): from 17 s (bands at 273 k-points) to 36 s (bands at 320 k-points) on 16 vCPUs (Intel Xeon), summing to 93 s.", "BoltzTraP2, band interpolation and Boltzmann transport (10 atoms, 4 bands, 549 irreducible k-points): 4 s on 4 vCPUs (Intel Xeon).", "Together these used 26 vCPU-minutes."]}}